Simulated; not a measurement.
{"material": "amorphous SiO₂/largely crystalline HfO₂ with an oxide layer of 75% Ta and 25% B", "family": "dipole layers between amorphous silica and largely crystalline hafnia", "design": {"dopant": "Ta", "codopant": "B", "share": 25}, "added_cations_1e14_per_cm2": {"B": 1.81, "Ta": 5.44}, "method": "Learned potentials made this structure. NEP89 quenched the two films, and PET-MAD relaxed them, and then, with every mass set to 25 u, melted the middle of the stack at 5000 K, held it at 3200 K for 4.5 ps, cooled it to 1400 K in 9 ps and then to 100 K, and relaxed it. r²SCAN at 500 eV (PAW, Γ point, dipole correction) then relaxed it for up to 12 steps, towards 0.12 eV/Å. Atoms tagged 0 stayed where the potentials put them, and those tagged 2 moved as one body. The undoped stacks' and crystalline oxides' values were calculated beforehand in the DFT code, with the same PAW files. A threshold shift is the vacuum step of a blank, which is the same stack with a layer of HfO₂, less this stack's.", "check_against_measurements": "This method missed its check: for six elements, differences between mean shifts were 0.32 V off, where 0.25 was allowed and predicting no change gives 0.44. That supports a large change's direction, and not its size. The other quantities are unchecked.", "limits": "There is no silicon channel, gate metal or fixed charge, and the layer was put at the interface by hand. The potentials have no explicit long-range electrostatics. PET-MAD's energies favour large dipoles more than r²SCAN's do, so it probably exaggerates differences between layers. The slab's free faces can set its gap. The melt's height is fixed by an assumed volume for each oxide, which the added thickness mostly repeats.", "note": "This is one small glass. Its step scatters from glass to glass by 0.6 to 1.2 V, depending on the layer, so only the mean of many is a prediction. A state's shares are as the DFT code divides it among the atoms, and another division would give other shares.", "zero_of_the_shifts": "The blank only adds HfO₂ to HfO₂, which should shift nothing, yet its vacuum step lies 0.26 ± 0.05 V from that of the stack with no layer, for an unknown cause. So the zero of these shifts is unsure by about that much, and those from the blank were mostly more negative than the measured ones. This layer's mean shift is negative from the blank and positive from the stack with no layer, so the calculation doesn't show which way it moves a threshold.", "threshold_shift_of_all_cells_V": {"mean": -0.189, "standard_error": 0.071, "cells": 127, "mean_from_the_stack_with_no_layer": 0.075}, "r2SCAN": {"vacuum_step_hafnia_less_silica_eV": -2.034, "slab_gap_eV": 3.745, "highest_filled_state_shares": {"Si": 0.02, "O": 0.96, "Hf": 0.01, "Ta": 0.0, "B": 0.0}, "lowest_empty_state_shares": {"Si": 0.0, "O": 0.34, "Hf": 0.1, "Ta": 0.56, "B": 0.0}, "threshold_shift_V": 0.787, "largest_force_left_eV_per_angstrom": 0.1, "dopants": {"B": {"effective_coordination_number": 2.99, "oxygen_bond_angstrom": 1.362, "share_of_its_oxygens_on_Si": 0.4, "share_of_its_oxygens_on_Hf": 0.2}, "Ta": {"effective_coordination_number": 5.02, "oxygen_bond_angstrom": 1.946, "share_of_its_oxygens_on_Si": 0.07, "share_of_its_oxygens_on_Hf": 0.85}}, "Si_O_Si_bridges": 45, "oxygens_on_one_Si": 6, "O_O_bonds": 0}, "structure_from_the_learned_potentials": {"cell_angstrom": [10.5, 10.5, 29.0], "elements": "Si O O O O O O Si O Si O O Si O Si Si O O O O O O O Si O Si Si Si O Si O O Si O Si O O O Si Si O O O O O O Si Si O O O O O O Si Si O O O O O Si Si O O O O Si O Si O Si Hf O O Hf O O Hf Hf Hf O O Hf O O Hf O O O O O O Hf Hf O O Hf O O O O O O O O Hf O O Hf O O Hf Hf O O Hf O O O O O O Hf O Hf O O O Hf O O O Hf Hf Hf Hf O O O O O Hf Hf O O O Ta O O O O O B O O Ta O O Ta B O O O O Ta O Ta O Ta", "tags": "11101010101011101001100101010110001111101001011000011100110100110100000121111222111222112121221211121112111222122122121122212111121221212121222211111111111111111111111111", "positions_angstrom": [[9.141, 4.912, 11.192], [2.482, 10.173, 11.308], [3.177, 1.723, 12.826], [4.388, 4.452, 5.901], [5.24, 3.607, 10.713], [7.135, 4.186, 5.834], [1.139, 2.366, 11.372], [8.097, 5.47, 6.209], [6.96, 2.15, 12.106], [2.338, 1.19, 5.645], [6.586, 1.609, 9.555], [5.652, 2.505, 7.278], [5.56, 7.273, 9.495], [7.078, 6.702, 9.544], [8.553, 2.386, 12.161], [0.326, 8.301, 8.27], [8.031, 8.746, 11.533], [5.387, 7.601, 7.878], [7.51, 8.94, 6.812], [6.016, 9.794, 12.867], [2.719, 4.37, 10.497], [2.685, 3.723, 7.613], [7.8, 0.941, 7.402], [0.147, 1.804, 10.164], [9.202, 10.196, 5.256], [5.874, 2.126, 10.907], [0.176, 9.542, 5.588], [1.393, 3.999, 11.332], [9.549, 5.746, 5.508], [3.218, 1.135, 11.28], [9.132, 6.481, 11.498], [5.148, 8.707, 5.616], [6.307, 1.23, 8.05], [0.181, 9.492, 7.202], [1.21, 9.513, 10.576], [4.436, 3.542, 14.939], [9.547, 8.109, 9.302], [4.564, 6.142, 10.129], [7.358, 5.251, 8.91], [5.132, 10.328, 5.873], [8.897, 3.949, 12.483], [1.743, 5.409, 5.673], [5.978, 4.854, 8.115], [0.112, 4.633, 10.589], [0.517, 6.892, 7.48], [3.037, 1.752, 9.675], [4.198, 4.823, 11.006], [0.481, 6.482, 5.906], [0.49, 7.967, 5.12], [2.345, 2.781, 5.188], [3.814, 0.568, 5.328], [5.587, 8.457, 10.613], [1.589, 8.61, 9.267], [9.148, 2.044, 10.687], [2.765, 4.144, 6.043], [6.256, 7.944, 6.548], [7.974, 4.432, 10.151], [6.18, 7.256, 13.028], [8.501, 5.274, 7.784], [4.821, 0.963, 11.179], [6.557, 0.323, 5.21], [7.849, 10.387, 6.141], [6.475, 8.508, 12.005], [0.225, 8.631, 11.538], [1.267, 0.123, 5.016], [0.697, 2.58, 8.866], [5.297, 0.058, 7.498], [2.272, 2.344, 8.358], [1.971, 1.234, 7.229], [5.749, 4.013, 6.724], [7.004, 6.656, 5.929], [9.334, 7.987, 10.932], [9.991, 2.265, 23.549], [1.101, 5.652, 18.202], [7.119, 4.044, 20.328], [6.28, 5.899, 19.85], [6.582, 3.167, 17.827], [3.593, 4.014, 23.976], [2.151, 7.513, 22.454], [4.742, 5.762, 23.542], [0.247, 5.965, 19.968], [7.293, 7.487, 15.833], [1.4, 2.381, 18.515], [9.99, 5.764, 23.558], [5.991, 5.763, 21.957], [6.033, 0.512, 23.923], [3.028, 1.063, 18.598], [2.092, 4.538, 20.303], [8.842, 7.516, 23.984], [8.553, 2.191, 19.08], [8.845, 0.521, 23.984], [2.004, 0.506, 20.329], [8.843, 4.013, 23.979], [4.74, 9.26, 23.548], [5.86, 9.036, 19.757], [0.741, 9.258, 21.972], [6.845, 0.328, 20.282], [0.0, 2.068, 19.954], [9.896, 0.232, 20.004], [0.784, 4.016, 23.922], [7.186, 7.589, 20.429], [1.869, 7.383, 20.276], [7.802, 5.86, 18.356], [3.269, 9.261, 22.16], [9.45, 9.376, 17.081], [0.313, 0.224, 9.989], [1.09, 3.348, 16.644], [8.52, 2.266, 22.16], [0.785, 0.514, 23.922], [7.406, 7.515, 22.451], [5.726, 5.323, 16.139], [3.593, 7.512, 23.975], [9.992, 9.264, 23.56], [3.103, 5.799, 19.082], [8.52, 9.267, 22.173], [3.265, 5.763, 22.159], [3.744, 1.568, 14.772], [0.748, 2.264, 21.967], [4.482, 1.863, 19.59], [9.878, 7.687, 19.385], [0.739, 5.767, 21.971], [3.272, 2.262, 22.166], [6.034, 4.019, 23.923], [6.375, 2.165, 19.79], [3.594, 0.511, 23.979], [0.64, 9.245, 19.799], [6.976, 8.739, 18.213], [4.874, 4.78, 18.841], [10.082, 10.128, 14.49], [7.408, 0.516, 22.456], [4.706, 7.2, 19.717], [8.518, 5.766, 22.17], [6.033, 7.509, 23.918], [5.542, 6.906, 14.891], [7.404, 4.016, 22.451], [1.291, 6.606, 16.408], [4.74, 2.263, 23.555], [1.582, 8.51, 15.76], [5.994, 2.269, 21.972], [4.229, 9.784, 18.368], [0.784, 7.515, 23.932], [5.994, 9.259, 21.966], [2.155, 4.012, 22.45], [2.157, 0.512, 22.452], [9.865, 6.831, 16.568], [1.567, 9.813, 18.042], [0.277, 1.454, 16.428], [3.333, 9.004, 16.812], [1.194, 5.012, 15.322], [2.088, 2.836, 15.009], [9.585, 3.83, 16.905], [4.092, 2.046, 16.963], [4.702, 8.546, 15.682], [6.437, 0.039, 13.928], [4.085, 4.995, 12.619], [1.525, 4.561, 12.822], [2.895, 4.593, 14.156], [9.233, 1.444, 13.272], [7.752, 10.41, 14.355], [4.845, 3.871, 16.967], [8.99, 0.322, 14.01], [9.784, 4.184, 19.725], [2.702, 0.166, 15.942], [5.552, 0.791, 14.606], [3.453, 6.244, 14.876], [8.358, 7.739, 17.292], [3.028, 4.462, 17.269], [8.405, 3.936, 18.28], [2.961, 7.284, 17.557], [0.414, 10.143, 16.181]]}, "structure_after_r2SCAN": {"cell_angstrom": [10.5, 10.5, 29.0], "elements": "Si O O O O O O Si O Si O O Si O Si Si O O O O O O O Si O Si Si Si O Si O O Si O Si O O O Si Si O O O O O O Si Si O O O O O O Si Si O O O O O Si Si O O O O Si O Si O Si Hf O O Hf O O Hf Hf Hf O O Hf O O Hf O O O O O O Hf Hf O O Hf O O O O O O O O Hf O O Hf O O Hf Hf O O Hf O O O O O O Hf O Hf O O O Hf O O O Hf Hf Hf Hf O O O O O Hf Hf O O O Ta O O O O O B O O Ta O O Ta B O O O O Ta O Ta O Ta", "tags": "11101010101011101001100101010110001111101001011000011100110100110100000121111222111222112121221211121112111222122122121122212111121221212121222211111111111111111111111111", "positions_angstrom": [[9.109, 5.094, 11.157], [2.547, 10.182, 11.292], [3.192, 1.868, 12.666], [4.388, 4.452, 5.901], [5.154, 3.629, 10.587], [7.135, 4.186, 5.834], [1.008, 2.648, 11.374], [8.097, 5.47, 6.209], [6.945, 2.346, 12.051], [2.338, 1.19, 5.645], [6.627, 1.662, 9.531], [5.652, 2.505, 7.278], [5.577, 7.354, 9.471], [7.092, 6.78, 9.5], [8.545, 2.563, 12.06], [0.326, 8.301, 8.27], [8.037, 8.953, 11.443], [5.387, 7.601, 7.878], [7.51, 8.94, 6.812], [5.997, 9.864, 12.857], [2.674, 4.483, 10.332], [2.685, 3.723, 7.613], [7.8, 0.941, 7.402], [0.134, 1.937, 10.176], [9.202, 10.196, 5.256], [5.881, 2.208, 10.844], [0.176, 9.542, 5.588], [1.326, 4.241, 11.184], [9.549, 5.746, 5.508], [3.306, 1.127, 11.216], [9.053, 6.642, 11.542], [5.148, 8.707, 5.616], [6.307, 1.23, 8.05], [0.181, 9.492, 7.202], [1.226, 9.588, 10.58], [4.478, 3.928, 14.752], [9.549, 8.155, 9.298], [4.568, 6.228, 10.051], [7.342, 5.308, 8.893], [5.132, 10.328, 5.873], [8.947, 4.097, 12.431], [1.743, 5.409, 5.673], [5.978, 4.854, 8.115], [0.048, 4.893, 10.44], [0.517, 6.892, 7.48], [3.022, 1.772, 9.685], [4.16, 4.888, 10.845], [0.481, 6.482, 5.906], [0.49, 7.967, 5.12], [2.345, 2.781, 5.188], [3.814, 0.568, 5.328], [5.594, 8.592, 10.521], [1.573, 8.681, 9.265], [9.099, 2.18, 10.582], [2.765, 4.144, 6.043], [6.256, 7.944, 6.548], [7.911, 4.55, 10.187], [6.223, 7.344, 12.827], [8.501, 5.274, 7.784], [4.902, 0.972, 11.124], [6.557, 0.323, 5.21], [7.849, 10.387, 6.141], [6.492, 8.659, 11.896], [0.231, 8.712, 11.536], [1.267, 0.123, 5.016], [0.708, 2.628, 8.843], [5.297, 0.058, 7.498], [2.272, 2.344, 8.358], [1.971, 1.234, 7.229], [5.749, 4.013, 6.724], [7.004, 6.656, 5.929], [9.328, 8.114, 10.924], [10.014, 2.782, 23.277], [1.14, 6.185, 17.974], [7.15, 4.556, 20.056], [6.298, 6.406, 19.576], [6.588, 3.629, 17.588], [3.616, 4.531, 23.704], [2.174, 8.029, 22.182], [4.765, 6.279, 23.27], [0.256, 6.456, 19.71], [7.34, 7.88, 15.552], [1.381, 2.814, 18.204], [10.013, 6.281, 23.286], [6.014, 6.28, 21.685], [6.056, 1.029, 23.651], [3.045, 1.502, 18.351], [2.092, 5.015, 20.054], [8.865, 8.032, 23.712], [8.573, 2.679, 18.838], [8.868, 1.038, 23.712], [2.028, 1.004, 20.071], [8.866, 4.53, 23.707], [4.763, 9.777, 23.276], [5.901, 9.542, 19.46], [0.764, 9.774, 21.7], [6.865, 0.831, 19.996], [0.016, 2.57, 19.688], [9.924, 0.743, 19.773], [0.808, 4.533, 23.65], [7.204, 8.088, 20.161], [1.888, 7.894, 20.021], [7.827, 6.35, 18.076], [3.292, 9.778, 21.888], [9.468, 9.839, 16.912], [0.349, 0.352, 10.094], [1.038, 3.692, 16.328], [8.544, 2.782, 21.888], [0.808, 1.031, 23.65], [7.43, 8.031, 22.179], [5.726, 5.759, 15.963], [3.616, 8.029, 23.703], [10.015, 9.781, 23.287], [3.125, 6.294, 18.86], [8.543, 9.783, 21.901], [3.288, 6.28, 21.887], [3.813, 1.942, 14.585], [0.771, 2.78, 21.695], [4.487, 2.332, 19.346], [9.876, 8.17, 19.181], [0.762, 6.284, 21.698], [3.295, 2.778, 21.894], [6.057, 4.536, 23.651], [6.374, 2.668, 19.536], [3.617, 1.027, 23.707], [0.633, 9.728, 19.542], [6.985, 9.172, 17.916], [4.869, 5.236, 18.634], [10.089, 10.281, 14.29], [7.431, 1.032, 22.184], [4.729, 7.695, 19.454], [8.542, 6.282, 21.897], [6.056, 8.026, 23.646], [5.557, 7.272, 14.689], [7.428, 4.533, 22.178], [1.385, 6.991, 16.138], [4.763, 2.78, 23.283], [1.661, 8.919, 15.537], [6.017, 2.786, 21.7], [4.253, 10.245, 18.136], [0.807, 8.032, 23.66], [6.017, 9.776, 21.693], [2.178, 4.529, 22.178], [2.18, 1.028, 22.18], [9.954, 7.33, 16.342], [1.582, 10.25, 17.802], [0.263, 1.825, 16.065], [3.393, 9.426, 16.564], [1.152, 5.379, 15.092], [2.138, 3.22, 14.744], [9.576, 4.275, 16.644], [4.101, 2.471, 16.753], [4.765, 8.944, 15.465], [6.436, 0.226, 13.826], [4.094, 5.124, 12.444], [1.517, 4.948, 12.612], [2.882, 4.956, 13.942], [9.244, 1.619, 13.148], [7.75, 10.628, 14.239], [4.815, 4.306, 16.756], [8.99, 0.499, 13.866], [9.796, 4.684, 19.449], [2.742, 0.581, 15.72], [5.559, 1.052, 14.429], [3.429, 6.635, 14.635], [8.391, 8.163, 17.011], [3.013, 4.914, 17.017], [8.402, 4.405, 18.019], [3.043, 7.703, 17.296], [0.439, 10.498, 15.953]]}, "run_times": ["melt and quench of 2 cells with the learned potential PET-MAD, 64 runs (170 atoms): 2,229 to 7,857 s each on 4 vCPUs (AMD EPYC, Intel Xeon).", "r²SCAN relaxation, 128 runs (170 atoms): 117 to 1,176 s each on 16 vCPUs (AMD EPYC, Intel Xeon).", "HSE06 single point, 4 runs (170 atoms): 427 to 1,407 s each on 16 vCPUs (AMD EPYC, Intel Xeon)."]}